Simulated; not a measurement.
{"formula": "CaSnTeO6", "space_group": "P312", "property": "Seebeck coefficient against doping and temperature", "of": {"carriers": "electrons"}, "method": {"name": "Boltzmann equation at a constant relaxation time, on HSE06's bands with spin–orbit coupling, as our own script fitted them to its levels and r²SCAN's", "program": "The DFT code and BoltzTraP2 26.3.1", "known_error": "In our only tests with gaps over 1 eV in r²SCAN, on three oxides and TiCoSb, whose gaps reach 2.2 eV, it fell short of all 14 measured coefficients, typically by a third."}, "notes": ["BoltzTraP2 interpolated the bands from 64 k-points that symmetry leaves distinct, and misses further points near the edges by about 2 meV.", "Each mass is that of one parabolic band with as many electrons and the same conductivity or Seebeck coefficient.", "The values without an axis are for grains of all orientations side by side.", "While one sign of carrier conducts, the coefficient depends on how the relaxation time changes with energy, and not on its length. The second set of values has scattering in proportion to the density of states, which in doped crystals missed measurements by more, nearly always falling short, and sometimes had the wrong sign.", "The highest power factor is sought among the dopings of 10¹⁷ to 10²¹ per cm³ that give the coefficient the carriers' own sign, and leave the Fermi level within 0.5 eV of the gap.", "Doping only moves the Fermi level in the static crystal's bands, which is crude at 10²¹ per cm³. Phonon drag and polarons are left out, and whether the crystal can be so doped or so heated isn't calculated.", "The remaining notes are on the crystal's structure and ground state.", "The gap in r²SCAN is typically 20 to 30% too narrow, by our tests."], "caution": "Some of these results are doubtful; see the notes after them.", "values": {"net_doping_per_cm3": [1e+18, 1e+19, 1e+20, 1e+21], "seebeck_coefficient_microvolt_per_K": {"300 K": [-383, -194, -60, null], "600 K": [-474, -279, -111, null], "900 K": [-528, -332, -151, null]}, "seebeck_coefficient_with_scattering_by_density_of_states_microvolt_per_K": {"300 K": [-333, -151, -36, null], "600 K": [-423, -230, -73, null], "900 K": [-475, -279, -105, null]}, "seebeck_coefficient_by_axis_microvolt_per_K": {"a": {"300 K": [-383, -195, -60, null], "600 K": [-474, -280, -111, null], "900 K": [-529, -332, -152, null]}, "c": {"300 K": [-382, -193, -59, null], "600 K": [-472, -278, -110, null], "900 K": [-526, -330, -149, null]}}, "conductivity_over_relaxation_time_1e18_per_ohm_m_s": {"300 K": [0.066, 0.65, 6.1, null], "600 K": [0.063, 0.63, 5.9, null], "900 K": [0.06, 0.6, 5.7, null]}, "conductivity_over_relaxation_time_by_axis_1e18_per_ohm_m_s": {"a": {"300 K": [0.072, 0.71, 6.7, null], "600 K": [0.069, 0.69, 6.5, null], "900 K": [0.067, 0.66, 6.4, null]}, "c": {"300 K": [0.053, 0.52, 4.8, null], "600 K": [0.05, 0.5, 4.7, null], "900 K": [0.048, 0.48, 4.5, null]}}, "fermi_level_above_the_conduction_band_bottom_eV": {"300 K": [-0.05, 0.02, 0.17, null], "600 K": [-0.15, -0.03, 0.16, null], "900 K": [-0.28, -0.1, 0.14, null]}, "conductivity_mass_in_electron_masses": {"300 K": [0.43, 0.43, 0.46, null], "600 K": [0.45, 0.45, 0.48, null], "900 K": [0.47, 0.47, 0.49, null]}, "seebeck_mass_in_electron_masses": {"300 K": [0.42, 0.42, 0.44, null], "600 K": [0.43, 0.43, 0.44, null], "900 K": [0.44, 0.44, 0.44, null]}, "highest_power_factor_over_relaxation_time_1e10_W_per_m_K2_s": {"300 K": 2.7, "600 K": 7.4, "900 K": 13}, "doping_at_that_power_factor_per_cm3": {"300 K": 3e+19, "600 K": 7e+19, "900 K": 1e+20}, "seebeck_coefficient_at_that_power_factor_microvolt_per_K": {"300 K": -130, "600 K": -134, "900 K": -138}, "gap_of_these_bands_eV": 4.58}, "structure": {"cell": {"a": 5.282, "c": 5.007}, "sites": [["Ca", "1a", 0, 0, 0], ["Sn", "1d", "1/3", "2/3", 0.5], ["Te", "1f", "2/3", "1/3", 0.5], ["O", "6l", 0.3762, 0.0187, 0.7169]], "relaxed_in": "r²SCAN", "starting_structure": "a calculated one, made by putting other elements into a structure from the Materials Project or the Crystallography Open Database and relaxing it with the learned potential PET-OMat"}, "ground_state": {"method": "r²SCAN", "program": "dft", "energy_above_hull_meV_per_atom": 0, "magnetic_order": "none"}, "notes_on_the_results": {"notes": ["The bands are r²SCAN's, corrected by a fit to HSE06's own levels at 43 k-points. Near the edges the fit misses a point that is left out of it by about 4 meV, on average.", "The bands have a gap of 4.58 eV, against a gap of 3.46 eV in r²SCAN with spin–orbit coupling.", "Within 0.3 eV of their bottom, the conduction bands have minima at Γ (one valley).", "A null Seebeck coefficient at one doping is where the Fermi level would lie over 0.5 eV beyond the gap, which wasn't calculated."]}, "run_times": {"this_property": ["r²SCAN+SOC single point with band energies, 2 runs (9 atoms, 96 k-points): 7 s (bands at 46 k-points) and 13 s (bands at 52 k-points) on 16 vCPUs (AMD EPYC).", "r²SCAN+SOC single point with band energies, 2 runs (9 atoms, 96 k-points): 24 s (bands at 6 k-points) and 30 s (bands at 13 k-points) on 4 vCPUs (Intel Xeon).", "Gaussian-process model of a hybrid's correction to the bands, 3 runs: 1 to 2 s each on 4 vCPUs (Intel Xeon), summing to 4 s.", "HSE06+SOC single point with band energies, 2 runs (9 atoms, 4×4×4 k-mesh, light settings): 2.2 min (bands at 18 k-points) and 2.4 min (bands at 12 k-points) on 16 vCPUs (AMD EPYC).", "BoltzTraP2, band interpolation and Boltzmann transport (9 atoms, 18 bands, 64 irreducible k-points): 9 s on 4 vCPUs (Intel Xeon).", "BoltzTraP2, band interpolation and search for valleys (9 atoms, 18 bands, 64 irreducible k-points): 3 s on 4 vCPUs (Intel Xeon).", "Together these used 84 vCPU-minutes."]}}